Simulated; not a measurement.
{"series": "Exchange of H in WCp2H2 with a co-reactant, in the gas", "what_changes": "the co-reactant", "about": "These values are gathered from the members' own records, and the series may have further members that aren't given here. A pair of members is compared in the methods that have both. The methods disagree on it if two put it in opposite orders, each by more than any stated margin, and it's otherwise too close to tell if one is within that margin. Signs are counted likewise. A percentage is null where the mean size is within the margin. Agreement between methods doesn't show that they're right.", "quantities": [{"quantity": "the reaction's enthalpy at 298 K, in kJ/mol", "methods_and_checks": ["Single points, in Gaussian bases, on PBE0-D3(BJ) structures, with shared vibrational and spin–orbit terms. CCSD(T) is in a triple-zeta basis, with MP2's correction to quadruple zeta. A member may never have been made. The check that follows covers only the members that are marked as within it. On 30 measured exchange enthalpies (nearly all the mean, per ligand, of replacing all of a centre's halides, methyls or hydrides with HF or water), ωB97M-V is off by a mean of 5 kJ/mol (11%), and passes the marks that were set beforehand."], "members": [{"member": "HF, which leaves F on the centre and gives H–H", "note": "It's within the check.", "ωB97M-V": -12.7, "PBE0-D3(BJ)": -4.3, "r²SCAN-D4": -28.7, "ωB97M(2)": -7.1, "CCSD(T)": -9.2}, {"member": "NH3, which leaves NH2 on the centre and gives H–H", "ωB97M-V": 65.7, "PBE0-D3(BJ)": 69.4, "r²SCAN-D4": 59.3, "ωB97M(2)": 66.5, "CCSD(T)": 62.1}, {"member": "H2O, which leaves OH on the centre and gives H–H", "ωB97M-V": 33.0, "PBE0-D3(BJ)": 39.1, "r²SCAN-D4": 20.2, "ωB97M(2)": 33.6, "CCSD(T)": 30.2}], "agreement": {"margin": 4.0, "all methods": {"on_each_member's_sign": {"agree": 3, "disagree": 0}, "on_each_pair's_order": {"agree": 3, "disagree": 0}}, "PBE0-D3(BJ) against ωB97M-V": {"on_each_member's_sign": {"agree": 3, "disagree": 0}, "on_each_pair's_order": {"agree": 3, "disagree": 0}, "mean_difference": 6.07, "mean_absolute_difference_as_percent_of_the_mean_size": 16.3, "mean_absolute_difference_in_changes_between_members_as_percent_of_their_mean_size": 6.0}, "r²SCAN-D4 against ωB97M-V": {"on_each_member's_sign": {"agree": 3, "disagree": 0}, "on_each_pair's_order": {"agree": 3, "disagree": 0}, "mean_difference": -11.7, "mean_absolute_difference_as_percent_of_the_mean_size": 31.6, "mean_absolute_difference_in_changes_between_members_as_percent_of_their_mean_size": 12.2}, "ωB97M(2) against ωB97M-V": {"on_each_member's_sign": {"agree": 3, "disagree": 0}, "on_each_pair's_order": {"agree": 3, "disagree": 0}, "mean_difference": 2.33, "mean_absolute_difference_as_percent_of_the_mean_size": 6.3, "mean_absolute_difference_in_changes_between_members_as_percent_of_their_mean_size": 6.4}, "CCSD(T) against ωB97M-V": {"on_each_member's_sign": {"agree": 3, "disagree": 0}, "on_each_pair's_order": {"agree": 3, "disagree": 0}, "mean_difference": -0.967, "mean_absolute_difference_as_percent_of_the_mean_size": 8.9, "mean_absolute_difference_in_changes_between_members_as_percent_of_their_mean_size": 9.1}}}, {"quantity": "the saddle point's enthalpy over the separate reactants at 298 K, in kJ/mol", "methods_and_checks": ["Single points, in Gaussian bases, on PBE0-D3(BJ) structures, with shared vibrational and spin–orbit terms. CCSD(T) is in a triple-zeta basis, with MP2's correction to quadruple zeta. A member may never have been made. The check that follows covers only the members that are marked as within it. A check on 9 measured activation energies (of β-hydride elimination from alkyls of B, Al and Ga, and of the decay of SiH4, Si2H6 and GeH4) missed its marks, as only 5 gave a saddle in PBE0. With ωB97M-V added for such saddles, 9 of the same cases give one, and ωB97M-V is off by a mean of 10 kJ/mol (6.3%), and most on Si2H6, whose saddle lies under its products. Its changes between like molecules are 83% off, and too few are clear for a verdict. Any complex of the two reactants isn't calculated here. Where a Lewis acid meets a base such as NH3 or H2O, the barrier from their complex can be higher by 100 kJ/mol or more."], "members": [{"member": "HF, which leaves F on the centre and gives H–H", "ωB97M-V": 168.5, "PBE0-D3(BJ)": 169.3, "r²SCAN-D4": 149.6, "ωB97M(2)": 172.0, "CCSD(T)": 176.0}, {"member": "NH3, which leaves NH2 on the centre and gives H–H", "ωB97M-V": 258.7, "PBE0-D3(BJ)": 242.9, "r²SCAN-D4": 229.7, "ωB97M(2)": 257.0, "CCSD(T)": 247.3}, {"member": "H2O, which leaves OH on the centre and gives H–H", "ωB97M-V": 214.1, "PBE0-D3(BJ)": 202.3, "r²SCAN-D4": 183.3, "ωB97M(2)": 212.7, "CCSD(T)": 205.8}], "agreement": {"margin": 4.0, "all methods": {"on_each_member's_sign": {"agree": 3, "disagree": 0}, "on_each_pair's_order": {"agree": 3, "disagree": 0}}, "PBE0-D3(BJ) against ωB97M-V": {"on_each_member's_sign": {"agree": 3, "disagree": 0}, "on_each_pair's_order": {"agree": 3, "disagree": 0}, "mean_difference": -8.93, "mean_absolute_difference_as_percent_of_the_mean_size": 4.4, "mean_absolute_difference_in_changes_between_members_as_percent_of_their_mean_size": 18.4}, "r²SCAN-D4 against ωB97M-V": {"on_each_member's_sign": {"agree": 3, "disagree": 0}, "on_each_pair's_order": {"agree": 3, "disagree": 0}, "mean_difference": -26.2, "mean_absolute_difference_as_percent_of_the_mean_size": 12.3, "mean_absolute_difference_in_changes_between_members_as_percent_of_their_mean_size": 13.2}, "ωB97M(2) against ωB97M-V": {"on_each_member's_sign": {"agree": 3, "disagree": 0}, "on_each_pair's_order": {"agree": 3, "disagree": 0}, "mean_difference": 0.133, "mean_absolute_difference_as_percent_of_the_mean_size": 1.0, "mean_absolute_difference_in_changes_between_members_as_percent_of_their_mean_size": 5.8}, "CCSD(T) against ωB97M-V": {"on_each_member's_sign": {"agree": 3, "disagree": 0}, "on_each_pair's_order": {"agree": 3, "disagree": 0}, "mean_difference": -4.07, "mean_absolute_difference_as_percent_of_the_mean_size": 4.2, "mean_absolute_difference_in_changes_between_members_as_percent_of_their_mean_size": 21.0}}}]}